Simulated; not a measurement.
{"formula": "BaCaCoF6", "space_group": "P-31c", "property": "relaxed structure and formation energy", "method": {"name": "r²SCAN+U (U = 2.3 eV on Co)", "program": "dft", "known_error": "On oxides and halides with a U in our tests, it missed measured formation enthalpies by 0.03 eV per atom and volumes by 1% on average. Its competing phases and elements may have used any of our builds. Put on one zero, their energies agreed within 0.13 meV per atom in nine of ten, but about one magnetic run in fifty ended in another state."}, "notes": ["A learned potential took the relaxation's first steps, and DFT finished it. No distortion of lower symmetry was looked for, except any that an order of spins or orbitals brings, so the crystal may be unstable against one.", "The hull is built from a list of measured and predicted phases of these elements, in the same method. Most of those were relaxed by a learned potential and then loosely by DFT, which in a few left the potential's cell as it was.", "The energies of the metals with a U, and of O₂, F₂ and Cl₂, each have a shift that is fitted to measured formation enthalpies.", "In our tests on fluorides of Cr and Co, the method favoured the metal's higher valence by about 0.2 eV per metal atom, which bears on the energy above the hull.", "The formation energy is relative to bcc Ba, fcc Ca, Co's fitted energy and F₂'s fitted energy.", "Our list of phases has no other structure of this formula, so none was compared.", "In our tests on five chlorides and bromides, the gap in r²SCAN with a U was up to 1.5 eV too narrow. We have tested no fluoride, whose gap may be several eV too narrow.", "r²SCAN+U can choose the wrong magnetic order, or give one to a crystal that really has none."], "caution": "Some of these results are doubtful; see the notes after them.", "values": {"formation_energy_eV_per_atom": -3.541, "energy_above_hull_meV_per_atom": 75, "band_gap_eV": 4.08, "gap_is_direct": true, "least_direct_gap_eV": 4.08, "density_g_per_cm3": 3.78, "volume_Å3_per_atom": 17.08, "magnetic_order": "ferromagnetic", "kind_of_order_is_decided_in_this_method": false, "net_moment_μB_per_formula_unit": 3.0, "dimensions_of_bonding": 3, "is_polar": false, "nearest_neighbours_Å": {"Co–F": 2.05, "Ca–F": 2.24, "Ba–F": 2.61}, "neighbours": {"Ba": "6 F at 2.61 Å [BaF₆ octahedron, angles 87 to 93°]", "Ca": "6 F at 2.24 Å [CaF₆ octahedron, angles 76 to 96°]", "Co": "6 F at 2.05 Å [CoF₆ octahedron, angles 85 to 92°]", "F": "1 Co at 2.05 Å, 1 Ca at 2.24 Å and 1 Ba at 2.61 Å"}, "shortest_distances_of_other_pairs_Å": {"Ca–Co": 3.29}, "lowest_mixture_of_other_formulas": [{"formula": "Ba2Co3F10", "space_group": "C2/m", "share_of_atoms": 0.556, "formation_energy_eV_per_atom": -3.114, "structure_is_from": "Alexandria"}, {"formula": "CaF2", "space_group": "Fm-3m", "share_of_atoms": 0.333, "formation_energy_eV_per_atom": -4.259, "structure_is_from": "the Materials Project"}, {"formula": "BaF2", "space_group": "Fm-3m", "share_of_atoms": 0.111, "formation_energy_eV_per_atom": -4.197, "structure_is_from": "the Materials Project"}], "energy_above_that_mixture_meV_per_atom": 75}, "structure": {"cell": {"a": 5.691, "c": 10.96}, "sites": [["Ba", "2b", 0, 0, 0], ["Ca", "2c", "1/3", "2/3", 0.25], ["Co", "2d", "2/3", "1/3", 0.25], ["F", "12i", 0.0252, 0.3758, 0.6456]], "relaxed_in": "r²SCAN+U (U = 2.3 eV on Co)", "before_relaxation": {"source": "a calculated one from the Alexandria database", "space_group": "P-31c", "cell": {"a": 5.754, "c": 11.085}, "sites": [["Ba", "2b", 0, 0, 0], ["Ca", "2c", "1/3", "2/3", 0.25], ["Co", "2d", "2/3", "1/3", 0.25], ["F", "12i", 0.0253, 0.3765, 0.6454]]}}, "notes_on_the_results": {"notes": ["The lowest orders that were compared lie within 1 meV per magnetic atom of each other, so in this method the crystal would order only below about 10 K, if at all, unless other pairs of spins couple more strongly.", "Through its 6 F, Ba shares corners with 6 Ca and 6 Co. Through its 6 F, Ca shares edges with 3 Co, and corners with 6 Ba. Through its 6 F, Co shares edges with 3 Ca, and corners with 6 Ba.", "The magnetic order is undecided, since the lowest states are too close to rank with confidence.", "Occupations of the d shells' natural orbitals, out of 1 for each spin, with U = 2.3 eV on Co: Co, majority 1.00 × 5 and minority 1.00 × 2, 0.09 × 2, 0.03.", "The electrons with a U may settle in several states, and this is the lowest that a search found in this cell.", "The band gap is direct, at M. Both edges of the gap belong to the minority spin. The valence bands are as high at Γ, to within 0.01 eV."]}, "run_times": {"relaxation_and_ground_state": ["The learned potential PET-OMat, first guess at the structure, which DFT may not use (18 atoms): 8 s on 4 vCPUs (AMD EPYC).", "r²SCAN+U single point, 8 runs (18 atoms, spin-polarised): from 13 s (32 k-points, light settings) to 22 s (48 k-points) on 4 vCPUs (AMD EPYC), summing to 2.3 min.", "r²SCAN+U single point, 6 runs (spin-polarised): from 12 s to 24 s (both of those: 36 atoms, 32 k-points, light settings) on 16 vCPUs (AMD EPYC), summing to 1.8 min.", "r²SCAN+U search for the lowest filling of the orbitals, 2 runs (18 atoms, 12 k-points, spin-polarised, light settings): 13 to 87 s each on 4 vCPUs (AMD EPYC).", "r²SCAN+U relaxation (18 atoms, 48 k-points, spin-polarised, 5 steps): 10 s on 16 vCPUs (AMD EPYC).", "r²SCAN+U single point (18 atoms, 48 k-points, light settings): 12 s on 4 vCPUs (AMD EPYC).", "r²SCAN+U single point with band energies, 2 runs (18 atoms, 196 k-points, spin-polarised): 19 s (bands at 22 k-points) and 26 s (bands at 36 k-points) on 16 vCPUs (AMD EPYC).", "Together these used 61 vCPU-minutes."]}}